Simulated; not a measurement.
{"formula": "SrMg3TiN4", "space_group": "I4_1/a", "property": "relaxed structure and formation energy", "method": {"name": "r²SCAN", "program": "dft", "known_error": "On compounds other than oxides and halides in our tests, it missed measured formation enthalpies by 0.06 eV per atom and volumes by 1.6% on average. Its competing phases and elements may have used any of our builds. Put on one zero, their energies agreed within 0.13 meV per atom in nine of ten, but about one magnetic run in fifty ended in another state."}, "notes": ["A learned potential took the relaxation's first steps, and DFT finished it. No distortion of lower symmetry was looked for, except any that an order of spins or orbitals brings, so the crystal may be unstable against one.", "The hull is built from a list of measured and predicted phases of these elements, in the same method. Most of those were relaxed by a learned potential and then loosely by DFT, which in a few left the potential's cell as it was.", "In our tests the cohesive energies of 22 transition metals missed by 0.4 eV per atom on average, and a compound carries its elements' errors in proportion.", "A label such as Mg1 counts that element's sites, in the structure's order.", "The formation energy is relative to fcc Sr (ferromagnetic in r²SCAN, unlike the real metal; the moments lower that metal by about 8 meV per Sr atom), hcp Mg, ω-Ti (lower in r²SCAN than its usual form) and N₂ molecules.", "Our list of phases has no other structure of this formula, so none was compared.", "The gap in r²SCAN is typically 20 to 30% too narrow, by our tests."], "values": {"formation_energy_eV_per_atom": -1.266, "energy_above_hull_meV_per_atom": 0, "cohesive_energy_eV_per_atom": 4.68, "band_gap_eV": 3.06, "gap_is_direct": false, "least_direct_gap_eV": 3.19, "density_g_per_cm3": 3.65, "volume_Å3_per_atom": 13.38, "magnetic_order": "none", "dimensions_of_bonding": 3, "is_polar": false, "nearest_neighbours_Å": {"Ti–N": 1.93, "Mg–N": 2.04, "Sr–N": 2.76}, "neighbours": {"Sr": "8 N at 2.76 to 3.10 Å [SrN₈ cube]", "Mg1, Mg2 and Mg3": "4 N at 2.04 to 2.21 Å [MgN₄, with angles of 88 to 122°]", "Ti": "4 N (3 at 1.93 and 1 at 1.94 Å) [TiN₄, with angles of 100 to 118°]", "N1, N2, N3 and N4": "1 Ti at 1.93 to 1.94 Å, 3 Mg at 2.04 to 2.21 Å and 2 Sr at 2.76 to 3.10 Å"}, "shortest_distances_of_other_pairs_Å": {"Mg–Ti": 2.77, "Mg–Mg": 2.77, "Sr–Ti": 3.33, "Sr–Mg": 3.33, "Sr–Sr": 3.43}, "lowest_mixture_of_other_formulas": [{"formula": "Mg3N2", "space_group": "Ia-3", "share_of_atoms": 0.556, "formation_energy_eV_per_atom": -0.922, "structure_is_from": "the Materials Project"}, {"formula": "SrTiN2", "space_group": "P4/nmm", "share_of_atoms": 0.444, "formation_energy_eV_per_atom": -1.609, "structure_is_from": "the Materials Project"}], "energy_above_that_mixture_meV_per_atom": -39}, "structure": {"origin_choice": 2, "cell": {"a": 11.845, "c": 13.731}, "sites": [["Sr", "16f", 0.2446, 0.0042, 0.3155], ["Mg", "16f", 0.0158, 0.4021, 0.8177], ["Mg", "16f", 0.023, 0.4083, 0.5596], ["Mg", "16f", 0.0237, 0.4078, 0.0626], ["Ti", "16f", 0.0273, 0.4205, 0.31], ["N", "16f", 0.0631, 0.0862, 0.4276], ["N", "16f", 0.0657, 0.0787, 0.1943], ["N", "16f", 0.0758, 0.0759, 0.6864], ["N", "16f", 0.0848, 0.0837, 0.9422]], "relaxed_in": "r²SCAN", "before_relaxation": {"source": "a guess, made by putting other elements into another crystal's structure, and relaxing or resizing it with learned potentials", "space_group": "I4_1/a", "origin_choice": 2, "cell": {"a": 11.855, "c": 13.801}, "sites": [["Sr", "16f", 0.2447, 0.0051, 0.3168], ["Mg", "16f", 0.0154, 0.402, 0.8175], ["Mg", "16f", 0.0233, 0.4082, 0.5598], ["Mg", "16f", 0.024, 0.4075, 0.0623], ["Ti", "16f", 0.0277, 0.4194, 0.3099], ["N", "16f", 0.0622, 0.0869, 0.4277], ["N", "16f", 0.0653, 0.0786, 0.194], ["N", "16f", 0.0757, 0.0757, 0.6862], ["N", "16f", 0.0851, 0.0822, 0.9422]]}}, "notes_on_the_results": {"notes": ["Through its 8 N, Sr shares faces with 2 Sr, edges with 9 Mg and 3 Ti, and corners with 6 Mg and 2 Ti. Through their 4 N, Mg1 and Mg2 each share edges with 3 Sr, 1 Mg and 1 Ti, and corners with 2 Sr, 6 Mg (Mg–N–Mg 97 to 162°) and 2 Ti. Through its 4 N, Mg3 shares edges with 3 Sr and 2 Mg, and corners with 2 Sr, 4 Mg (Mg–N–Mg 99 to 162°) and 4 Ti. Through its 4 N, Ti shares edges with 3 Sr and 2 Mg, and corners with 2 Sr and 8 Mg.", "The relaxed crystal is itself among the listed phases, one built by analogy with a form of SrMg₃SiN₄.", "No moments survive from a start with parallel spins.", "The band gap is indirect, from a point near k = (0.04, 0.06, 0.92) to Γ. The least direct gap lies at a point near k = (0, 0, 0.5). Here k is in the reciprocal axes of the conventional cell."]}, "run_times": {"relaxation_and_ground_state": ["The learned potential PET-MAD, first guess at the structure, which DFT may not use (72 atoms): 16 s on 4 vCPUs (AMD EPYC).", "r²SCAN single point, 2 runs (72 atoms): 26 s (16 k-points, spin-polarised) and 34 s (4×4×4 k-mesh) on 16 vCPUs (Intel Xeon).", "r²SCAN relaxation (72 atoms, 16 k-points, 5 steps): 23 s on 16 vCPUs (Intel Xeon).", "r²SCAN single point with band energies, 4 runs (72 atoms, 16 k-points): from 20 s (bands at 15 k-points) to 44 s (bands at 14 k-points) on 16 vCPUs (Intel Xeon), summing to 2.3 min.", "Together these used 60 vCPU-minutes."]}}